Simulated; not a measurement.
{"formula": "TiNi12Zn3", "space_group": "P4/mmm", "property": "magnetic ground state among collinear orders", "method": {"name": "r²SCAN", "program": "dft", "known_error": "On metals of V to Ni other than oxides and halides in our tests, it told rightly whether a magnet has a net moment or is an antiferromagnet in 82 of 96, made strong magnets' net moments 14% too large on average, and gave moments to 13 of 22 that have no magnetic order. Its competing phases and elements may have used any of our builds. Put on one zero, their energies agreed within 0.13 meV per atom in nine of ten, but about one magnetic run in fifty ended in another state."}, "notes": ["The moments are spins alone, and a site's is that within a sphere whose radius is about 0.4 of its atom's shortest bond.", "A label such as Ni1 counts that element's sites, in the structure's order.", "Moments that are too large can reverse the polarisation's sign, as they do in iron.", "In our tests r²SCAN made most magnetic metals' net moments too large, a few by over half. A weak moment can be several times too large, and even a large one may not be real."], "caution": "Some of these results are doubtful; see the notes after them.", "structure": {"cell": {"a": 3.547, "c": 14.132}, "sites": [["Ti", "1a", 0, 0, 0], ["Ni", "1c", 0.5, 0.5, 0], ["Ni", "1d", 0.5, 0.5, 0.5], ["Ni", "2h", 0.5, 0.5, 0.2509], ["Ni", "4i", 0, 0.5, 0.1267], ["Ni", "4i", 0, 0.5, 0.3755], ["Zn", "1b", 0, 0, 0.5], ["Zn", "2g", 0, 0, 0.2522]], "relaxed_in": "r²SCAN", "starting_structure": "a calculated one from the Alexandria database"}, "values": {"magnetic_order": "ferromagnetic", "kind_of_order_is_decided_in_this_method": false, "net_moment_μB_per_formula_unit": 4.48, "magnetisation_T": 0.29, "site_moments_μB": {"Ti": -0.15, "Ni1": 0.19, "Ni2": 0.51, "Ni3": 0.55, "Ni4": 0.34, "Ni5": 0.53}, "spin_polarisation_at_fermi_level_percent": -65, "list_of_orders": [{"order": "parallel spins", "energy_meV_per_magnetic_atom": 0}, {"order": "spins opposed in none of the Ni2–Ni5 pairs at 2.50 Å, none of the Ni3–Ni5 pairs at 2.50 Å, none of the Ni3–Ni3 pairs at 3.55 Å and all of the Ni4–Ni4 pairs at 3.58 Å", "energy_meV_per_magnetic_atom": 3.3}, {"order": "spins opposed in half of the Ni2–Ni5 pairs at 2.50 Å, none of the Ni3–Ni5 pairs at 2.50 Å, none of the Ni3–Ni3 pairs at 3.55 Å and all of the Ni4–Ni4 pairs at 3.58 Å", "energy_meV_per_magnetic_atom": 15.0}]}, "ground_state": {"method": "r²SCAN", "program": "dft", "energy_above_hull_meV_per_atom": 11}, "notes_on_the_results": {"notes": ["By their coarse meshes of k-points, the list's energies can be several meV off.", "The polarisation is averaged over about 0.1 eV, and is negative since it favours the minority spin.", "The magnetic order is undecided, since the lowest states are too close to rank with confidence. One of them has opposed spins and no net moment, and the values are for another.", "This is the lowest state found from 36 collinear starts. The list's distances and energies, per magnetic atom, are from rougher runs with fewer k-points, on the structure relaxed from parallel spins. With the full k-points, and relaxed only where that promised a gain, the best other state lies 3.4 meV per magnetic atom higher. The list leaves out further states, from +31 up. The atoms that count as magnetic here are 11/12 of the Ni."]}}